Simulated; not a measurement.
{"defect": "a dangling bond on Si, backed by three O", "passivant": "P in place of the Si", "place": "4.3 Å into the amorphous SiO₂ from interface 2, strained Si₀.₇₅Ge₀.₂₅(110) under SiO₂", "stack": "SiO₂ on strained Si₀.₇₅Ge₀.₂₅(110)", "series": ["one dangling bond's passivants (at H127, a dangling bond on Si, backed by three O) in a stack of SiO₂ on strained Si₀.₇₅Ge₀.₂₅(110), by the passivant", "P in place of the Si on the dangling bonds in a stack of SiO₂ on strained Si₀.₇₅Ge₀.₂₅(110)", "P in place of the X (X is the site's own atom), at the dangling bond that H127 leaves in a stack of SiO₂ on Si(110), and in stacks of the same bonding, by the channel's share of Ge"], "model": "The clean cell has 231 atoms and is 10.9 × 11.5 Å in the plane. It repeats 19 Å of Si₀.₇₅Ge₀.₂₅ and 12 Å of amorphous SiO₂, with no vacuum. In the plane the Si₀.₇₅Ge₀.₂₅ has r²SCAN's lattice constant of Si (a = 5.444 Å). The alloy has its share of Ge in each plane, at random, but its atoms that bond to the film's anions are all Si, and so are those that bear H. Its band edges are those of a 16-atom cell, which in r²SCAN lay within 0.06 eV (about 10% of the gap) of the mean of six random 64-atom ones. The film is one small, fully bonded network of about 2.3 g/cm³, which stands in for the glass. The channel's atoms with one, two and three bonds to O number 10, 1 and 0 at interface 1, and 10, 0 and 0 at interface 2. The cell has the bonds of a model of SiO₂ on Si(110). That is one of 48 networks that were annealed by switching bonds under a model of springs, with six H atoms on chosen sorts of site. The learned potential PET-MAD relaxed the lowest, and r²SCAN chose among eight for a low energy, a clean gap, a small field in the channel and a usual density. The cell was aged until 47 anneals and pushes with PET-MAD proposed nothing that r²SCAN put 0.01 eV lower. r²SCAN then relaxed its atoms and its period. A real interface has many local structures, and this is only one.", "method": "Plane-wave PAW DFT in our DFT code, with waves that fade out about a cutoff of 510 eV and end at 561, the one k-point (¼, ¼, ¼) and 0.01 eV of Gaussian smearing. The meta-GGA r²SCAN and the screened hybrid HSE06 each relaxed all the atoms, at a fixed lattice. The learned potential PET-MAD, which knows no charge, relaxed 22 starts of the bare defect and 14 with the passivant, and proposed their forms. Rough neutral single points, and then the relaxed states' orbitals, suggested which charges could be stable with the Fermi level between about -1.6 and 2.5 eV on HSE06's scale below. No charge past ±4 was tried, nor past ±2 in a cell that differs from the clean one only by an O atom or an added H. r²SCAN relaxed the likeliest forms, and any that were built by rule, with the charge +1, 0 or −1 when bare and 0 or −2 with the passivant. HSE06 relaxed the lowest of them, and further starts. Each charge's lowest state was then solved again with a free spin and a search for lower electronic states. A charge counts only if it stays at the defect, and its periodic images are removed by this study's own solution of Komsa and Pasquarello's model for layered dielectrics. The single points are only of the charges that HSE06 holds. So small a cell can't show a shallow level. A layer's band edges are calculated apart, in the same functional on a k-mesh, and lined up by the potential at its inner atoms. They are the bulk material's, and lack a thin layer's confinement, though a monolayer's are those of the lone sheet. A crystal's have r²SCAN's shift from spin–orbit coupling, which nothing else has, and a glass's lie in the tails of its bands. No energy has vibrations or temperature.", "known_errors": "Against 10 measured activation energies of H₂'s reaction with dangling bonds and of the H's loss, with zero-point terms, HSE06 was 0.35 eV off on average (16% of their size). That missed our marks, but beat predicting no change between like cases. The others' mean misses were: HISS 0.36 eV (17%), r²SCAN 0.39 eV (18%). At the Si and Ge of a channel, its barriers counted from H₂ in the gas were on average 0.33 eV too low (21%), and its energies to free an H atom 0.48 eV too high (18%). Some of the measured barriers count from H₂ dissolved in the oxide, which could move that first error by 0.1 eV (6%) either way. Those are all in Si, SiGe, SiC or SiO₂, and no other material's, passivant's or step's energy was checked. r²SCAN's anharmonic X–H stretches were on average 2.6% from 12 measured ones, some of them on free surfaces. That failed our check, as it did no better between like cases than predicting no change. Against 10 measured levels of dangling bonds at Si and SiC under SiO₂, HSE06 was 0.58 eV off on average (28% of the gap). That failed our check, as it did no better between like cases than predicting no change. On Si its +1/0 levels were on average 0.31 eV too low (28%), and its 0/−1 levels 0.13 eV too high (12%). On SiC those of a C adatom over a second-layer C, which may not be the measured centre, were 2.01 eV too high (62%). Against 46 measured levels of main-group defects in bulk crystals, placed in the middle of such stacks' channels, HSE06 gave a value for 43, and was 0.13 eV off on average (7% of the gap). That missed our marks, but beat predicting no change between like cases. Against 24 measured levels of transition metals placed likewise, HSE06 was 0.18 eV off on average (13% of the gap). That passed our check. Against 9 measured levels in insulators, which are less surely assigned, HSE06 gave a value for 7, and was 0.54 eV off on average (8% of the insulator's calculated gap), mostly too low. That missed our marks, but beat predicting no change between like cases. Against 36 measured valence offsets at insulators, HSE06 was 0.73 eV off on average (36% of their size), mostly too low. That missed our marks, but beat predicting no change between like cases. HSE06's isotropic hyperfine couplings were a median of 22% from 9 measured ones. That missed our marks, but beat predicting no change between like cases. A 4×4 k-mesh moved r²SCAN's formation energies of seven defects by up to 0.03 eV (about 1%) in a stack on Si that is 12 Å wide, and a Si vacancy's by 0.18 eV (about 5%) in one of 11 Å. The search for forms had one round unless the method says two, and it can miss a lower one, above all in a glass. After one round, a harder search put some charge over 0.1 eV lower in r²SCAN in 18 of 70 random defects, by 0.55 eV on average (19% of those formation energies) and up to 1.3. After two, a third round did so in 8 of 50 others, by 0.47 eV on average (23% of those formation energies) and up to 1.0. A state with fewer than two unpaired electrons had our DFT code's light search for lower electronic states, and its standard one lowered none of 180 such states. In 139 defects, VASP's r²SCAN levels on the same structures differed by 0.02 eV on average (0.8% of the first layer's HSE06 gap). In 73 cases drawn at random, a wider search from another seed found a passivated form over 0.1 eV lower in r²SCAN for 21, by up to 3.44 eV (74% of its binding energy). In 69 cases, VASP's r²SCAN binding energy on the same structures differed by 0.03 eV on average (0.5%).", "notes": ["Bare: In r²SCAN the search found a lower electronic state for charge −1, whose energy is given without a relaxation of its own.", "Bare: The defect may have further levels in its own layer's wider gap, since a charge whose orbital lies in the bands of Si₀.₇₅Ge₀.₂₅ can't be kept on it here.", "Bare: At a level outside the gap of Si₀.₇₅Ge₀.₂₅, one of the two charges would in time give its carrier to those bands. It stays at the defect here, since this thin cell's gap is wider or its own atoms hold it.", "With the passivant: Other charges were tried only in r²SCAN, which gave none that HSE06 took up. This cell can't show a shallow level.", "With the passivant: The defect may have further levels in its own layer's wider gap, since a charge whose orbital lies in the bands of Si₀.₇₅Ge₀.₂₅ can't be kept on it here.", "Bare: In a separate study of the same states, a cell of twice the area moved HSE06's level +1/0 by -0.12 eV (13% of the gap). So the levels aren't converged to better than that."], "conventions": "Edges, levels and orbitals count from each functional's own valence edge of Si₀.₇₅Ge₀.₂₅, where that layer comes nearest to the bare defect. A built-in field makes that edge vary with depth, which moves any energy that changes the charge. A binding energy is what it takes to remove the passivant, and a reaction energy is negative where passivation gives energy off. A solid element has its r²SCAN structure, a dense k-mesh, and no spin unless it's Cr, Mn, Fe, Co or Ni. An energy at an edge or at mid-gap has the Fermi level there in Si₀.₇₅Ge₀.₂₅, and each defect in its lowest held charge. Atoms keep their numbers in the clean stack, added ones follow those, and z runs across the layers. Each near atom is at its periodic image nearest the defect, so a bond may cross the cell's edge. An IAO charge is an atom's charge in our DFT code's intrinsic atomic orbitals.", "band_edges_eV": {"HSE06": {"Si₀.₇₅Ge₀.₂₅": {"valence": 0.0, "conduction": 0.9}, "amorphous SiO₂": {"valence": -3.86, "conduction": 3.61}}, "HISS": {"Si₀.₇₅Ge₀.₂₅": {"valence": 0.0, "conduction": 1.16}, "amorphous SiO₂": {"valence": -4.38, "conduction": 4.16}}, "TASK": {"Si₀.₇₅Ge₀.₂₅": {"valence": 0.0, "conduction": 0.82}, "amorphous SiO₂": {"valence": -3.62, "conduction": 4.88}}, "r²SCAN": {"Si₀.₇₅Ge₀.₂₅": {"valence": 0.0, "conduction": 0.55}, "amorphous SiO₂": {"valence": -3.26, "conduction": 3.1}}, "G₀W₀ from HSE06, in the bulk crystal, on HSE06's scale, with no like correction to the defect's levels": {"known_error": "G₀W₀'s edges aren't shown to be better than the hybrids'. It has no vertex terms or vibrations, its gap of Si is 1.41 eV, or 26% over the 1.12 measured at room temperature, and a start from r²SCAN made seven crystals' gaps 6 to 15% narrower.", "Si₀.₇₅Ge₀.₂₅": {"valence": -0.55, "conduction": 0.61}}}, "reaction_energy_at_mid-gap_eV": {"exchanging atoms with black P and Si": {"r²SCAN": 0.8}}, "effect on the gap of Si₀.₇₅Ge₀.₂₅": {"bare, it has a deep level in the gap; with the passivant, it is neutral across the gap": ["HSE06", "HISS", "r²SCAN"]}, "lowest_held_charges_as_the_Fermi_level_rises_through_that_gap": {"bare": {"HSE06": ["+1", "0"], "HISS": ["+1", "0"], "TASK": ["0"], "r²SCAN": ["+1", "0"]}, "passivated": {"HSE06": ["0"], "HISS": ["0"], "r²SCAN": ["0"]}}, "charge_transition_levels_eV": {"bare": {"0/−1": {"HSE06": 1.73, "HISS": 2.1, "TASK": 1.83, "r²SCAN": 1.35}}, "passivated": "No deep level was found."}, "agreement_of_the_functionals": {"all_give_the_reaction_with_the_elements_one_sign": true, "all_give_one_effect_on_the_gap": true}, "bare_at_mid-gap_in_HSE06": [{"charge": "+1", "net_spin_moment_mu_B": 0, "atoms": [{"atom": "Si126", "bonds_angstrom": {"O208": 1.567, "O204": 1.585, "O172": 1.593, "O168": 1.815}, "bond_angles_degrees": [101.8, 105.2, 109.5, 112.2, 113.9, 114.4], "iao_charge": 1.84, "iao_charge_in_the_clean_stack": 1.58}], "new_bonds_angstrom": {"Si126–O168": 1.81}, "largest_move_of_a_host_atom_angstrom": {"within 5 Å": 1.83, "beyond": 0.72}, "included_correction_for_periodic_images_eV": 0.11}], "passivated_in_HSE06": [{"charge": "0", "net_spin_moment_mu_B": 0, "atoms": [{"atom": "P232", "bonds_angstrom": {"O208": 1.594, "O172": 1.605, "O204": 1.639}, "bond_angles_degrees": [95.4, 98.2, 100.0], "iao_charge": 1.32}], "new_bonds_angstrom": {"O172–P232": 1.61, "O204–P232": 1.64, "O208–P232": 1.59}, "largest_move_of_a_host_atom_angstrom": {"within 5 Å": 0.37, "beyond": 0.19}, "localised_orbitals": [{"eV": -2.06, "spin": "both", "filling": 1.0, "share_on_the_near_atoms": 0.55, "largest_shares": {"P232": 0.31, "O204": 0.08, "O208": 0.07, "O172": 0.06}}], "included_correction_for_periodic_images_eV": 0.0, "near_atoms_angstrom": {"P232": [0.0, 0.0, 0.0], "O208": [-1.16, -0.99, 0.45], "O172": [0.82, -0.1, 1.38], "O204": [0.86, -1.05, -0.92], "Si139": [0.52, -1.29, -2.49], "Si143": [2.24, -0.19, 2.1], "Si147": [-2.55, -1.79, 0.39], "O194": [0.33, 0.15, -3.15], "O210": [-0.88, -2.08, -2.65], "O164": [1.45, 3.32, 0.71], "O212": [3.19, 1.03, 1.62], "O215": [-3.62, -0.89, -0.42], "O199": [3.01, -1.57, 1.75], "O203": [-2.35, -3.21, -0.35], "O196": [-2.94, 2.05, 1.9], "O169": [-2.87, -2.19, 1.92], "O218": [-0.75, 3.39, 2.17]}}], "charges_tried_and_not_held_with_the_passivant": {"r²SCAN": {"−2": "an electron lay in the stack's own empty states, wholly or in part"}}, "run_times": ["r²SCAN relaxation in our DFT code, 11 runs (230 to 231 atoms): 51 to 594 s each on 16 vCPUs (AMD EPYC, Intel Xeon).", "search of the defect's forms with the learned potential PET-MAD, 2 runs (230 atoms): 207 to 583 s each on 16 vCPUs (AMD EPYC).", "r²SCAN single point with a search for lower states in our DFT code, 5 runs (230 to 231 atoms): 155 to 1,405 s each on 16 vCPUs (AMD EPYC, Intel Xeon).", "r²SCAN rough single points on the proposed forms in our DFT code, 5 runs (230 atoms): 26 to 93 s each on 16 vCPUs (AMD EPYC, AMD EPYC 9R45, Intel Xeon, Intel Xeon 6975P-C).", "HSE06 relaxation in our DFT code, 2 runs (230 to 231 atoms): 279 to 314 s each on 16 vCPUs (AMD EPYC, Intel Xeon).", "HSE06 single point with a search for lower states in our DFT code, 4 runs (230 to 231 atoms): 31 to 43 s each on one H200.", "HSE06 relaxation in our DFT code, 3 runs (230 atoms): 14 to 30 s each on one H200.", "HISS single point with a search for lower states in our DFT code, 4 runs (230 to 231 atoms): 48 to 75 s each on one H200.", "TASK single point with a search for lower states in our DFT code, 4 runs (230 to 231 atoms): 124 to 415 s each on 16 vCPUs (AMD EPYC, Intel Xeon).", "HSE06 single point with a search for lower states in our DFT code (230 atoms): 693 s on 32 vCPUs (Intel Xeon).", "HISS single point with a search for lower states in our DFT code (230 atoms): 649 s on 32 vCPUs (AMD EPYC)."]}